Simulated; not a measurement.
{"series": "Ti through sheets with a divacancy", "what_changes": "the sheet", "about": "These values are gathered from the members' own records, and the series may have further members that aren't given here. A pair of members is compared in the methods that have both. The methods disagree on it if two put it in opposite orders, each by more than any stated margin, and it's otherwise too close to tell if one is within that margin. Signs are counted likewise. A percentage is null where the mean size is within the margin. Agreement between methods doesn't show that they're right.", "quantities": [{"quantity": "the barrier for one neutral atom to pass through, from where it lands on the upper face (0 where it falls into the opening; a low one can hide a deep trap, as it leaves out the energy to get away), in eV", "methods_and_checks": ["Plane-wave PAW DFT in our DFT code, on a neutral, free-standing sheet. r²SCAN+rVV10 (in TaS₂ and NbS₂, rev-vdW-DF2) relaxed the minima and paths, which the learned potential PET-MAD-S 1.6 proposed, and the other functionals are single points at its structures. The barriers are unchecked, as we found no measured one for a metal's passage through a known opening. Against related measurements, mostly on supported sheets or bulk crystals, r²SCAN+rVV10 missed two of our marks. Taking a top under the free atom's energy plus 0.3 eV as passable, it gave 4 of 5 reported outcomes (3 of them inferred with DFT's help), but not the only one that was blocked, Au at bilayer silica. For K on graphene it gave a binding 46% (0.46 eV) stronger, and a height just over 7% lower, than those on graphite, against marks of 25% and 7%. It met our marks on 6 bond lengths in graphene's holes (1.2% off on average; 4 are EXAFS fits of N-doped carbon powders) and on adatoms' sites and magnetism (5 of 6 right, but not Co's site). The search can miss a lower path or minimum. A second one, with other random starts and twice the effort, moved 5 of 58 random cases' barriers by over 0.1 eV: one down by 0.4 eV (53%), and four up by 8 to 14%. Another learned potential led DFT to a barrier over 0.1 eV lower in 2 of 27 (by 4 to 5%), and to such a deeper minimum in 1 of 28 (by 7% of its binding). Cells about twice as large moved 10 barriers by 0.05 eV on average (1.5% of their mean, but 45% of the smallest), and their binding energies by up to 7%, though the cases that depend most on the k-mesh weren't among them. In 4 cases VASP, on the same structures, differed by up to 0.02 eV in the barrier (at most 8%) and up to 0.13 eV in the binding energy (29% of that one)."], "members": [{"member": "graphene", "note": "In r²SCAN+rVV10 the opening holds the atom 5.7 eV more tightly than the perfect sheet does, so getting away costs more than passing.", "r²SCAN+rVV10": 1.25, "HSE06+rVV10": 1.17, "rev-vdW-DF2": 1.31, "RPBE": 1.25}, {"member": "monolayer h-BN", "note": "In r²SCAN+rVV10 the opening holds the atom 7.8 eV more tightly than the perfect sheet does, so getting away costs more than passing.", "r²SCAN+rVV10": 0.63, "HSE06+rVV10": 0.64, "rev-vdW-DF2": 0.64, "RPBE": 0.68}], "agreement": {"margin": 0.1, "all methods": {"on_each_member's_sign": {"agree": 2, "disagree": 0}, "on_each_pair's_order": {"agree": 1, "disagree": 0}}, "HSE06+rVV10 against r²SCAN+rVV10": {"on_each_member's_sign": {"agree": 2, "disagree": 0}, "on_each_pair's_order": {"agree": 1, "disagree": 0}, "mean_difference": -0.035, "mean_absolute_difference_as_percent_of_the_mean_size": 4.8, "mean_absolute_difference_in_changes_between_members_as_percent_of_their_mean_size": 14.5}, "rev-vdW-DF2 against r²SCAN+rVV10": {"on_each_member's_sign": {"agree": 2, "disagree": 0}, "on_each_pair's_order": {"agree": 1, "disagree": 0}, "mean_difference": 0.035, "mean_absolute_difference_as_percent_of_the_mean_size": 3.7, "mean_absolute_difference_in_changes_between_members_as_percent_of_their_mean_size": 8.1}, "RPBE against r²SCAN+rVV10": {"on_each_member's_sign": {"agree": 2, "disagree": 0}, "on_each_pair's_order": {"agree": 1, "disagree": 0}, "mean_difference": 0.025, "mean_absolute_difference_as_percent_of_the_mean_size": 2.7, "mean_absolute_difference_in_changes_between_members_as_percent_of_their_mean_size": 8.1}}}, {"quantity": "the atom's binding energy in the deepest minimum that was found at the opening with the sheet's atoms in their places, from the free atom (positive where it binds), in eV", "methods_and_checks": ["Plane-wave PAW DFT in our DFT code, on a neutral, free-standing sheet. r²SCAN+rVV10 (in TaS₂ and NbS₂, rev-vdW-DF2) relaxed the minima and paths, which the learned potential PET-MAD-S 1.6 proposed, and the other functionals are single points at its structures. The barriers are unchecked, as we found no measured one for a metal's passage through a known opening. Against related measurements, mostly on supported sheets or bulk crystals, r²SCAN+rVV10 missed two of our marks. Taking a top under the free atom's energy plus 0.3 eV as passable, it gave 4 of 5 reported outcomes (3 of them inferred with DFT's help), but not the only one that was blocked, Au at bilayer silica. For K on graphene it gave a binding 46% (0.46 eV) stronger, and a height just over 7% lower, than those on graphite, against marks of 25% and 7%. It met our marks on 6 bond lengths in graphene's holes (1.2% off on average; 4 are EXAFS fits of N-doped carbon powders) and on adatoms' sites and magnetism (5 of 6 right, but not Co's site). The search can miss a lower path or minimum. A second one, with other random starts and twice the effort, moved 5 of 58 random cases' barriers by over 0.1 eV: one down by 0.4 eV (53%), and four up by 8 to 14%. Another learned potential led DFT to a barrier over 0.1 eV lower in 2 of 27 (by 4 to 5%), and to such a deeper minimum in 1 of 28 (by 7% of its binding). Cells about twice as large moved 10 barriers by 0.05 eV on average (1.5% of their mean, but 45% of the smallest), and their binding energies by up to 7%, though the cases that depend most on the k-mesh weren't among them. In 4 cases VASP, on the same structures, differed by up to 0.02 eV in the barrier (at most 8%) and up to 0.13 eV in the binding energy (29% of that one)."], "members": [{"member": "graphene", "r²SCAN+rVV10": 7.18, "HSE06+rVV10": 7.09, "rev-vdW-DF2": 7.05, "RPBE": 6.11}, {"member": "monolayer h-BN", "r²SCAN+rVV10": 8.67, "HSE06+rVV10": 8.71, "rev-vdW-DF2": 8.79, "RPBE": 8.05}], "agreement": {"margin": 0.1, "all methods": {"on_each_member's_sign": {"agree": 2, "disagree": 0}, "on_each_pair's_order": {"agree": 1, "disagree": 0}}, "HSE06+rVV10 against r²SCAN+rVV10": {"on_each_member's_sign": {"agree": 2, "disagree": 0}, "on_each_pair's_order": {"agree": 1, "disagree": 0}, "mean_difference": -0.025, "mean_absolute_difference_as_percent_of_the_mean_size": 0.8, "mean_absolute_difference_in_changes_between_members_as_percent_of_their_mean_size": 8.7}, "rev-vdW-DF2 against r²SCAN+rVV10": {"on_each_member's_sign": {"agree": 2, "disagree": 0}, "on_each_pair's_order": {"agree": 1, "disagree": 0}, "mean_difference": -0.005, "mean_absolute_difference_as_percent_of_the_mean_size": 1.6, "mean_absolute_difference_in_changes_between_members_as_percent_of_their_mean_size": 16.8}, "RPBE against r²SCAN+rVV10": {"on_each_member's_sign": {"agree": 2, "disagree": 0}, "on_each_pair's_order": {"agree": 1, "disagree": 0}, "mean_difference": -0.845, "mean_absolute_difference_as_percent_of_the_mean_size": 10.7, "mean_absolute_difference_in_changes_between_members_as_percent_of_their_mean_size": 30.2}}}]}